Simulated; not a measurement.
{"formula": "RbSb3Se5", "space_group": "Pnma", "property": "effective masses", "method": {"name": "r²SCAN+rVV10 without spin–orbit coupling or phonons, as the bare bands' conductivity masses, averaged over each edge's carriers at 300 K", "program": "The DFT code and BoltzTraP2 26.3.1", "known_error": "In our tests against HSE06 with spin–orbit coupling, r²SCAN's mean masses were 8% off for the electrons of 12 semiconductors and 13% off for the holes of nine, which were mostly too light."}, "notes": ["A carrier's mass is the harmonic mean over directions.", "The distance to the next band is the least at one k-point, among the states within 0.1 eV of the edge.", "Spin–orbit coupling on its heavy atoms can change the masses markedly.", "Coordinates of k are in the reciprocal axes of the conventional cell.", "The remaining notes are on the crystal's structure and ground state.", "A real form can lie above another if it is made at high pressure or temperature. DFT can also misrank two forms, as r²SCAN puts rutile above anatase, and hcp Co above bcc.", "Without spin–orbit coupling, a narrow gap in r²SCAN+rVV10 of a compound of Sb, Te, Hg or Tl can be too wide as well as too narrow."], "values": {"electron_mass_mₑ": 0.35, "electron_masses_by_direction_mₑ": {"along b": 0.15, "along c": 0.6, "along a": 2.5}, "electron_density_of_states_mass_mₑ": 0.74, "effective_density_of_conduction_states_at_300_K_per_cm3": 1.6e+19, "conduction_bottom_at": "zone-boundary point k = (0.5, 0, 0)", "distance_to_the_next_conduction_band_eV": 0.0, "hole_mass_mₑ": 1.4, "hole_masses_by_direction_mₑ": {"along c": 0.99, "along b": 1.1, "along a": 4.7}, "hole_density_of_states_mass_mₑ": 2.3, "effective_density_of_valence_states_at_300_K_per_cm3": 8.5e+19, "valence_top_at": "Γ", "distance_to_the_next_valence_band_eV": 0.0}, "structure": {"cell": {"a": 22.14, "b": 4.06, "c": 12.285}, "sites": [["Rb", "4c", 0.092, 0.25, 0.1754], ["Sb", "4c", 0.1614, 0.25, 0.8327], ["Sb", "4c", 0.1978, 0.25, 0.473], ["Sb", "4c", 0.4406, 0.25, 0.1213], ["Se", "4c", 0.0389, 0.25, 0.7841], ["Se", "4c", 0.0772, 0.25, 0.4563], ["Se", "4c", 0.2958, 0.25, 0.8216], ["Se", "4c", 0.3213, 0.25, 0.1572], ["Se", "4c", 0.3387, 0.25, 0.4855]], "relaxed_in": "r²SCAN+rVV10", "starting_structure": "a calculated one from the Materials Project"}, "ground_state": {"method": "r²SCAN+rVV10", "program": "dft", "energy_above_hull_meV_per_atom": 22, "magnetic_order": "none"}, "notes_on_the_results": {"notes": ["Two bands meet at the conduction bottom, to within 5 meV.", "The remaining notes are on the crystal's structure and ground state.", "The crystal lies 22 meV per atom above another structure of this formula, a measured one (COD 1540959) in space group P2_1/c."]}, "run_times": {"this_property": ["r²SCAN+rVV10 single point with band energies, 6 runs (36 atoms, 20 k-points): from 17 s (bands at 18 k-points) to 6.8 min (bands at 320 k-points) on 16 vCPUs, summing to 21 min.", "BoltzTraP2, band interpolation and Boltzmann transport (36 atoms, 14 bands, 436 irreducible k-points): 9 s on 4 vCPUs (Intel Xeon).", "Together these used 5.7 vCPU-hours."]}}